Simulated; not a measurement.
{"material": "amorphous SiO₂/largely crystalline HfO₂ with an oxide layer of 75% Lu and 25% Ge", "family": "dipole layers between amorphous silica and largely crystalline hafnia", "design": {"dopant": "Ge", "codopant": "Lu", "share": 75}, "added_cations_1e14_per_cm2": {"Ge": 1.81, "Lu": 5.44}, "method": "Learned potentials made this structure. NEP89 quenched the two films, and PET-MAD relaxed them, and then, with every mass set to 25 u, melted the middle of the stack at 5000 K, held it at 3200 K for 4.5 ps, cooled it to 1400 K in 9 ps and then to 100 K, and relaxed it. r²SCAN at 500 eV (PAW, Γ point, dipole correction) then relaxed it for up to 12 steps, towards 0.12 eV/Å. Atoms tagged 0 stayed where the potentials put them, and those tagged 2 moved as one body. The undoped stacks' and crystalline oxides' values were calculated beforehand in the DFT code, with the same PAW files. A threshold shift is the vacuum step of a blank, which is the same stack with a layer of HfO₂, less this stack's.", "check_against_measurements": "This method missed its check: for six elements, differences between mean shifts were 0.32 V off, where 0.25 was allowed and predicting no change gives 0.44. That supports a large change's direction, and not its size. The other quantities are unchecked. No measured shift was compared for Ge. No measured shift was compared for Lu.", "limits": "There is no silicon channel, gate metal or fixed charge, and the layer was put at the interface by hand. The potentials have no explicit long-range electrostatics. PET-MAD's energies favour large dipoles more than r²SCAN's do, so it probably exaggerates differences between layers. The slab's free faces can set its gap. The melt's height is fixed by an assumed volume for each oxide, which the added thickness mostly repeats.", "note": "This is one small glass. Its step scatters from glass to glass by 0.6 to 1.2 V, depending on the layer, so only the mean of many is a prediction. A state's shares are as the DFT code divides it among the atoms, and another division would give other shares.", "zero_of_the_shifts": "The blank only adds HfO₂ to HfO₂, which should shift nothing, yet its vacuum step lies 0.26 ± 0.05 V from that of the stack with no layer, for an unknown cause. So the zero of these shifts is unsure by about that much, and those from the blank were mostly more negative than the measured ones. This layer's mean shift is negative from the blank and positive from the stack with no layer, so the calculation doesn't show which way it moves a threshold.", "threshold_shift_of_all_cells_V": {"mean": -0.256, "standard_error": 0.082, "cells": 127, "mean_from_the_stack_with_no_layer": 0.015}, "r2SCAN": {"vacuum_step_hafnia_less_silica_eV": -1.027, "slab_gap_eV": 4.376, "highest_filled_state_shares": {"O": 0.92, "Si": 0.01, "Hf": 0.01, "Lu": 0.05, "Ge": 0.01}, "lowest_empty_state_shares": {"O": 0.39, "Si": 0.0, "Hf": 0.59, "Lu": 0.01, "Ge": 0.01}, "threshold_shift_V": -0.827, "largest_force_left_eV_per_angstrom": 0.092, "dopants": {"Ge": {"effective_coordination_number": 4.22, "oxygen_bond_angstrom": 1.79, "share_of_its_oxygens_on_Si": 0.0, "share_of_its_oxygens_on_Hf": 0.67}, "Lu": {"effective_coordination_number": 5.39, "oxygen_bond_angstrom": 2.238, "share_of_its_oxygens_on_Si": 0.4, "share_of_its_oxygens_on_Hf": 0.56}}, "Si_O_Si_bridges": 43, "oxygens_on_one_Si": 10, "O_O_bonds": 0}, "structure_from_the_learned_potentials": {"cell_angstrom": [10.5, 10.5, 29.0], "elements": "O O O O O O O O O O Si O O Si O Si O Si Si Si O O Si O Si Si O O O O O O O O O Si Si Si Si O O O O Si Si Si Si O O O O O O Si O Si Si Si O Si Si O O O Si O O O O O O O Hf O O Hf O O O Hf Hf O Hf O Hf Hf Hf Hf O Hf O O Hf O O O Hf Hf Hf O O O O O O O O O O O O Hf Hf O Hf Hf O O O Hf O O Hf O O O O O Hf O O O O O O Hf O O Hf O O O O Hf Lu O O Lu O O O Lu Ge Lu Ge O O O O O O Lu O O Lu", "tags": "000000101001100110010111001110000001011111110011010100101011101010111111111211222211112211212122112222211112221211221211111121212122122122112222111111111111111111111", "positions_angstrom": [[5.554, 1.892, 6.296], [6.562, 4.452, 5.788], [10.26, 9.547, 7.733], [0.335, 1.472, 8.852], [4.855, 10.169, 7.66], [3.696, 0.195, 5.32], [9.614, 5.052, 11.834], [0.95, 10.071, 5.406], [9.897, 0.091, 12.343], [6.982, 8.707, 7.761], [5.445, 3.518, 6.59], [9.979, 5.579, 15.822], [4.959, 9.028, 12.828], [2.313, 3.588, 6.224], [0.058, 5.784, 7.999], [3.489, 7.379, 9.703], [2.244, 5.005, 12.554], [0.138, 5.9, 6.384], [1.889, 1.726, 8.456], [4.677, 9.595, 11.33], [4.656, 7.613, 8.566], [2.025, 7.214, 9.014], [2.578, 4.418, 14.032], [8.095, 3.911, 9.789], [2.177, 0.62, 5.78], [10.296, 10.442, 9.062], [7.191, 4.293, 12.234], [1.849, 1.681, 11.932], [9.175, 2.445, 11.638], [8.821, 9.131, 5.703], [3.919, 3.954, 6.132], [5.776, 3.847, 8.18], [0.394, 7.495, 6.035], [2.238, 0.575, 7.388], [6.264, 9.827, 5.52], [6.814, 0.916, 13.81], [7.304, 8.705, 6.148], [3.21, 1.809, 11.114], [0.826, 6.161, 9.329], [1.826, 2.947, 14.338], [8.873, 0.296, 9.926], [6.272, 5.63, 10.183], [3.457, 8.66, 10.705], [2.79, 4.78, 11.063], [7.601, 5.665, 6.23], [6.919, 4.729, 8.984], [8.733, 0.881, 11.454], [5.362, 1.543, 14.12], [7.612, 5.646, 7.852], [3.712, 6.014, 10.552], [9.173, 5.46, 5.784], [7.294, 0.781, 12.207], [2.057, 3.175, 7.771], [10.387, 9.056, 6.191], [0.574, 9.571, 10.246], [5.102, 0.3, 6.176], [6.586, 5.824, 11.775], [5.566, 8.991, 8.526], [1.469, 4.87, 10.088], [0.366, 9.311, 11.85], [8.558, 3.895, 11.36], [7.103, 7.134, 5.693], [5.584, 6.307, 12.881], [1.957, 2.213, 5.357], [9.453, 6.666, 11.57], [1.336, 4.87, 5.874], [5.777, 9.453, 10.092], [7.86, 6.913, 11.826], [3.651, 3.395, 11.06], [10.091, 6.856, 10.111], [2.957, 1.462, 9.572], [7.754, 2.016, 14.66], [3.353, 0.6, 19.344], [7.076, 10.142, 17.604], [9.853, 9.906, 17.558], [1.422, 7.344, 22.148], [8.365, 7.218, 19.965], [10.359, 4.378, 18.5], [8.422, 5.978, 23.624], [10.172, 4.678, 23.253], [4.924, 2.094, 22.151], [4.924, 5.975, 23.62], [10.041, 6.011, 19.599], [8.45, 1.89, 20.052], [1.195, 1.053, 13.712], [8.385, 8.482, 18.161], [6.67, 9.927, 23.25], [6.675, 4.682, 23.251], [2.329, 4.826, 18.08], [6.717, 0.566, 19.482], [6.67, 8.455, 21.858], [5.074, 4.659, 19.084], [1.421, 2.093, 22.152], [1.42, 6.753, 20.027], [1.421, 8.784, 23.673], [8.42, 0.725, 23.627], [4.8, 8.643, 17.606], [10.103, 0.525, 19.459], [10.17, 9.929, 23.251], [3.173, 3.204, 21.866], [10.172, 3.205, 21.865], [8.419, 8.784, 23.67], [4.925, 3.535, 23.677], [1.703, 8.452, 15.865], [8.123, 7.831, 16.116], [4.937, 6.986, 20.107], [8.282, 4.675, 20.041], [4.918, 0.725, 23.623], [10.172, 8.454, 21.861], [3.172, 8.456, 21.861], [4.998, 9.87, 19.393], [8.421, 7.343, 22.146], [3.245, 6.028, 19.447], [1.626, 9.547, 12.816], [4.921, 7.343, 22.146], [3.173, 4.678, 23.253], [1.421, 2.065, 19.939], [1.423, 5.974, 23.621], [8.452, 9.863, 19.752], [6.662, 5.998, 19.501], [10.05, 7.231, 18.033], [3.537, 2.332, 18.125], [1.398, 3.024, 18.173], [1.684, 1.765, 16.682], [8.423, 3.536, 23.677], [9.892, 1.96, 17.976], [10.169, 5.926, 21.665], [7.726, 5.141, 17.618], [8.422, 2.092, 22.153], [5.016, 1.865, 20.004], [1.421, 3.532, 23.68], [3.164, 0.677, 21.666], [7.143, 5.706, 14.935], [3.172, 5.928, 21.666], [10.168, 0.676, 21.668], [1.331, 10.212, 16.752], [4.921, 8.783, 23.674], [6.669, 0.677, 21.666], [8.524, 3.394, 18.585], [3.468, 10.242, 17.401], [1.419, 0.724, 23.625], [6.674, 5.927, 21.663], [6.675, 3.206, 21.863], [3.17, 9.93, 23.251], [6.184, 3.814, 14.514], [10.192, 7.896, 12.345], [4.295, 0.675, 11.523], [6.467, 7.87, 14.292], [2.711, 0.281, 14.759], [6.752, 2.32, 18.229], [10.474, 0.331, 15.161], [1.262, 6.464, 16.626], [5.135, 3.131, 18.213], [8.526, 0.406, 16.003], [8.37, 6.049, 16.145], [6.496, 7.551, 18.176], [4.858, 8.33, 15.594], [2.291, 5.61, 15.05], [4.105, 3.877, 14.167], [7.247, 9.985, 14.487], [5.228, 3.38, 16.455], [3.15, 8.755, 14.25], [1.452, 10.245, 18.951], [3.358, 7.345, 17.965], [3.669, 2.096, 15.542]]}, "structure_after_r2SCAN": {"cell_angstrom": [10.5, 10.5, 29.0], "elements": "O O O O O O O O O O Si O O Si O Si O Si Si Si O O Si O Si Si O O O O O O O O O Si Si Si Si O O O O Si Si Si Si O O O O O O Si O Si Si Si O Si Si O O O Si O O O O O O O Hf O O Hf O O O Hf Hf O Hf O Hf Hf Hf Hf O Hf O O Hf O O O Hf Hf Hf O O O O O O O O O O O O Hf Hf O Hf Hf O O O Hf O O Hf O O O O O Hf O O O O O O Hf O O Hf O O O O Hf Lu O O Lu O O O Lu Ge Lu Ge O O O O O O Lu O O Lu", "tags": "000000101001100110010111001110000001011111110011010100101011101010111111111211222211112211212122112222211112221211221211111121212122122122112222111111111111111111111", "positions_angstrom": [[5.554, 1.892, 6.296], [6.562, 4.452, 5.788], [10.26, 9.547, 7.733], [0.335, 1.472, 8.852], [4.855, 10.169, 7.66], [3.696, 0.195, 5.32], [9.662, 5.091, 11.788], [0.95, 10.071, 5.406], [9.971, 0.132, 12.307], [6.982, 8.707, 7.761], [5.445, 3.518, 6.59], [10.256, 5.613, 15.605], [5.146, 9.089, 12.737], [2.313, 3.588, 6.224], [0.058, 5.784, 7.999], [3.494, 7.424, 9.704], [2.317, 4.985, 12.501], [0.138, 5.9, 6.384], [1.889, 1.726, 8.456], [4.761, 9.662, 11.276], [4.656, 7.613, 8.566], [2.028, 7.269, 9.02], [2.793, 4.411, 13.94], [8.114, 3.913, 9.756], [2.177, 0.62, 5.78], [10.296, 10.442, 9.062], [7.256, 4.325, 12.188], [1.913, 1.753, 11.852], [9.255, 2.481, 11.575], [8.821, 9.131, 5.703], [3.919, 3.954, 6.132], [5.776, 3.847, 8.18], [0.394, 7.495, 6.035], [2.238, 0.575, 7.388], [6.264, 9.827, 5.52], [6.982, 0.943, 13.75], [7.304, 8.705, 6.148], [3.279, 1.853, 11.038], [0.838, 6.2, 9.312], [2.023, 2.974, 14.304], [8.885, 0.296, 9.903], [6.293, 5.65, 10.174], [3.522, 8.718, 10.693], [2.83, 4.801, 10.997], [7.601, 5.665, 6.23], [6.919, 4.729, 8.984], [8.815, 0.918, 11.414], [5.528, 1.499, 14.11], [7.612, 5.646, 7.852], [3.731, 6.069, 10.55], [9.173, 5.46, 5.784], [7.368, 0.823, 12.136], [2.057, 3.175, 7.771], [10.387, 9.056, 6.191], [0.605, 9.582, 10.225], [5.102, 0.3, 6.176], [6.632, 5.855, 11.755], [5.566, 8.991, 8.526], [1.494, 4.909, 10.052], [0.43, 9.346, 11.833], [8.621, 3.924, 11.312], [7.103, 7.134, 5.693], [5.643, 6.345, 12.866], [1.957, 2.213, 5.357], [9.496, 6.709, 11.549], [1.336, 4.87, 5.874], [5.846, 9.493, 10.053], [7.902, 6.957, 11.81], [3.714, 3.435, 10.932], [10.1, 6.904, 10.08], [2.999, 1.441, 9.524], [7.927, 2.088, 14.528], [3.592, 0.653, 19.163], [7.331, 10.191, 17.437], [10.113, 9.956, 17.422], [1.703, 7.428, 21.943], [8.643, 7.283, 19.765], [10.625, 4.433, 18.317], [8.702, 6.062, 23.419], [10.453, 4.763, 23.048], [5.205, 2.179, 21.946], [5.205, 6.059, 23.415], [10.316, 6.07, 19.406], [8.731, 1.96, 19.86], [1.388, 1.091, 13.655], [8.656, 8.52, 17.981], [6.951, 10.012, 23.045], [6.956, 4.766, 23.046], [2.601, 4.863, 17.937], [6.993, 0.623, 19.292], [6.951, 8.539, 21.653], [5.346, 4.715, 18.932], [1.702, 2.177, 21.947], [1.692, 6.825, 19.823], [1.702, 8.868, 23.468], [8.701, 0.81, 23.422], [5.06, 8.693, 17.46], [10.348, 0.583, 19.275], [10.451, 10.013, 23.046], [3.454, 3.289, 21.662], [10.453, 3.289, 21.66], [8.7, 8.869, 23.465], [5.206, 3.619, 23.472], [1.931, 8.456, 15.721], [8.382, 7.869, 15.942], [5.212, 7.073, 19.901], [8.555, 4.743, 19.854], [5.199, 0.81, 23.418], [10.453, 8.539, 21.656], [3.453, 8.54, 21.656], [5.261, 9.961, 19.23], [8.702, 7.427, 21.941], [3.523, 6.089, 19.26], [1.726, 9.571, 12.752], [5.202, 7.428, 21.941], [3.454, 4.763, 23.048], [1.673, 2.129, 19.742], [1.704, 6.058, 23.416], [8.705, 9.919, 19.58], [6.927, 6.06, 19.309], [10.313, 7.271, 17.829], [3.773, 2.376, 17.949], [1.638, 3.073, 17.985], [1.909, 1.746, 16.562], [8.704, 3.62, 23.472], [10.113, 2.01, 17.765], [10.45, 6.01, 21.46], [7.997, 5.203, 17.424], [8.703, 2.176, 21.948], [5.294, 1.972, 19.78], [1.702, 3.617, 23.476], [3.445, 0.761, 21.461], [7.398, 5.752, 14.762], [3.453, 6.012, 21.462], [10.448, 0.761, 21.463], [1.577, 10.213, 16.615], [5.202, 8.867, 23.469], [6.95, 0.761, 21.462], [8.784, 3.468, 18.396], [3.718, 10.285, 17.245], [1.7, 0.809, 23.42], [6.954, 6.011, 21.458], [6.956, 3.29, 21.659], [3.451, 10.014, 23.046], [6.378, 3.866, 14.426], [10.248, 7.929, 12.327], [4.37, 0.737, 11.483], [6.702, 7.918, 14.176], [2.914, 0.286, 14.652], [7.034, 2.367, 18.031], [10.683, 0.344, 15.057], [1.533, 6.483, 16.484], [5.39, 3.157, 18.103], [8.764, 0.538, 15.918], [8.652, 6.092, 15.948], [6.764, 7.616, 17.998], [5.093, 8.385, 15.465], [2.611, 5.624, 14.956], [4.307, 3.838, 13.995], [7.485, 10.038, 14.413], [5.45, 3.441, 16.343], [3.36, 8.768, 14.118], [1.713, 10.272, 18.814], [3.614, 7.397, 17.78], [3.895, 2.1, 15.465]]}, "run_times": ["melt and quench of 2 cells with the learned potential PET-MAD, 64 runs (165 atoms): 2,014 to 6,081 s each on 4 vCPUs (AMD EPYC, Intel Xeon).", "r²SCAN relaxation, 128 runs (165 atoms): 111 to 1,196 s each on 16 vCPUs (AMD EPYC, Intel Xeon).", "HSE06 single point, 4 runs (165 atoms): 721 to 975 s each on 16 vCPUs (AMD EPYC, Intel Xeon)."]}